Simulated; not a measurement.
{"formula": "C10H10Br4Cl2N2O2U", "space_group": "P-1", "property": "orbital make-up of the electronic states", "method": {"name": "r²SCAN+rVV10, with Löwdin's projections of the states", "program": "our DFT code", "known_error": "In our tests on 61 crystals, our DFT code and VASP agreed within 0.05 eV on a centre and 1 point on a share nine times in ten, but another choice of orbitals often changes a share by 10 to 60% of itself, and typically moves a centre by 0.1 eV, or by 0.3 for an early metal's d and 0.7 for a metal's p."}, "notes": ["Our DFT code projects the states on free atoms' orbitals, made orthogonal by Löwdin's method, and our own script averages over energy, so counts and shares are approximate.", "A shell's centre is the mean energy of the middle 80% of its filled states, over all its element's atoms, and its marks are the means around their 10% and 90% points. Its count includes its share of the bonds, so a formally empty shell has one too.", "Energies are from the valence-band top, and states are counted down to −12 eV. A shell may have gaps between its marks, so its centre is a mean and needn't be a level. Weight in a distant band can pull a mark far out, and the centre too.", "In reality the 5f states of U are much changed by spin–orbit coupling and by correlation, which are left out, so their figures are only a rough guide.", "The shares of the highest filled and the lowest empty state are means over any states that are degenerate with them. Those within 0.3 eV can differ, since a flatter band nearby can outweigh that state.", "The rest of the states lies in shells that aren't named, such as most elements' outer s, or in no orbital, as between the atoms. Most metals' empty p shells aren't projected on, so their neighbours' counts and shares take in part of that weight.", "The d shell of U is wide enough to take in part of the neighbours' states, so its weight in the filled states can be too high.", "These states are calculated without spin–orbit coupling, which would split Br 4p.", "The remaining notes are on the crystal's structure and ground state.", "In a crystal of molecules, the gap in r²SCAN+rVV10 was typically 35 to 45% narrower than by G₀W₀ in our tests.", "With spin–orbit coupling a gap in r²SCAN+rVV10 is usually too narrow, so it needn't be nearer the real one than the gap without."], "caution": "Some of these results are doubtful; see the notes after them.", "values": {"filled_shells": {"N 2p": {"electrons_per_atom": 3.5, "centre_eV": -7.01, "lower_mark_eV": -11.3, "upper_mark_eV": -2.7}, "H 1s": {"electrons_per_atom": 0.6, "centre_eV": -6.33, "lower_mark_eV": -10.4, "upper_mark_eV": -4.0}, "U 6d": {"electrons_per_atom": 1.9, "centre_eV": -2.57, "lower_mark_eV": -3.5, "upper_mark_eV": -1.2}, "U 5f": {"electrons_per_atom": 2.7, "centre_eV": -1.68, "lower_mark_eV": -2.6, "upper_mark_eV": -0.4}, "C 2p": {"electrons_per_atom": 2.7, "centre_eV": -5.24, "lower_mark_eV": -10.0, "upper_mark_eV": -1.4}, "O 2p": {"electrons_per_atom": 4.4, "centre_eV": -2.77, "lower_mark_eV": -4.1, "upper_mark_eV": -1.3}, "Br 4p": {"electrons_per_atom": 5.4, "centre_eV": -0.68, "lower_mark_eV": -1.7, "upper_mark_eV": -0.1}, "Cl 3p": {"electrons_per_atom": 5.0, "centre_eV": -2.88, "lower_mark_eV": -6.5, "upper_mark_eV": -1.2}}, "shares_within_0.3_eV_of_the_valence_band_top_percent": {"Br 4p": 88, "O 2p": 5, "C 2p": 3, "U 5f": 2, "Cl 3p": 1, "the rest": 2}, "shares_within_0.3_eV_of_the_conduction_band_bottom_percent": {"U 5f": 92, "Br 4p": 6, "the rest": 1}, "shares_of_the_highest_filled_state_percent": {"Br 4p": 78, "O 2p": 7, "U 5f": 7, "C 2p": 4, "Cl 3p": 1, "the rest": 3}, "shares_of_the_lowest_empty_state_percent": {"U 5f": 99}}, "structure": {"cell": {"a": 6.937, "b": 8.105, "c": 9.148, "alpha": 89.42, "beta": 73.84, "gamma": 71.41}, "sites": [["N", "2i", 0.4613, 0.7453, 0.2147], ["H", "2i", 0.1167, 0.7486, 0.5524], ["H", "2i", 0.2558, 0.9496, 0.3717], ["H", "2i", 0.3314, 0.4635, 0.9389], ["H", "2i", 0.454, 0.6823, 0.7737], ["H", "2i", 0.4862, 0.1699, 0.8564], ["U", "1a", 0, 0, 0], ["C", "2i", 0.2357, 0.698, 0.4439], ["C", "2i", 0.3104, 0.8095, 0.347], ["C", "2i", 0.3216, 0.5197, 0.3997], ["C", "2i", 0.4537, 0.4261, 0.8304], ["C", "2i", 0.4778, 0.4561, 0.261], ["O", "2i", 0.1929, 0.7986, 0.0125], ["Br", "2i", 0.214, 0.1847, 0.1241], ["Br", "2i", 0.2452, 0.0174, 0.7029], ["Cl", "2i", 0.2424, 0.3744, 0.5186]], "relaxed_in": "r²SCAN+rVV10", "starting_structure": "a measured one from the Crystallography Open Database"}, "ground_state": {"method": "r²SCAN+rVV10", "program": "our DFT code", "energy_above_hull_meV_per_atom": 193, "magnetic_order": "none"}, "notes_on_the_results": {"notes": ["What a shell has below the lowest energy that is counted, as in the 2s bands of N, O and F, is left out, so its count can be short. That limit may run through a band here, so the marks and centres of N 2p and H 1s may depend on it."]}, "run_times": {"this_property": ["Our DFT code, r²SCAN+rVV10 single point with density of states (31 atoms, 48 k-points, 504-point k-mesh for the density of states): 84 s on 16 vCPUs (AMD EPYC)."]}}